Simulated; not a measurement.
{"series": "the step H in the O vacancy + H on a nearby anion → the vacancy + H₂, in a cell of charge +2, at the O vacancy of amorphous HfO₂ in a stack of amorphous HfO₂ on amorphous SiO₂, by its depth at interface 1, amorphous HfO₂ under amorphous SiO₂", "what_changes": "its depth, and with it the local bonds and strain, which differ from site to site", "about": "These values are gathered from the members' own records, and the series may have further members that aren't given here. A pair of members is compared in the methods that have both. The methods disagree on it if two put it in opposite orders, each by more than any stated margin, and it's otherwise too close to tell if one is within that margin. Signs are counted likewise. A percentage is null where the mean size is within the margin. Agreement between methods doesn't show that they're right.", "quantities": [{"quantity": "the barrier from the start, in eV", "methods_and_checks": ["Plane-wave PAW DFT, with waves that fade out about a cutoff of 510 eV and end at 561, the one k-point (¼, ¼, ¼) and 0.01 eV of Gaussian smearing. A learned potential proposed each route, and r²SCAN and HSE06 each relaxed its ends and its elastic band, unless a member's note says otherwise. The other hybrids are single points on HSE06's path, and the other functionals on r²SCAN's. Each member has its own lowest route, so the partner atoms can differ, as well as what the series changes. A route has a start and an end. Each is this route's own local minimum, with the reactants or the products side by side, and their lowest form can lie well under it. Against 10 measured activation energies of H₂'s reaction with dangling bonds and of the H's loss, with zero-point terms, HSE06 was 0.35 eV off on average (16% of their size). That missed our marks, but beat predicting no change between like cases. The others' mean misses were: HISS 0.36 eV (17%), r²SCAN 0.39 eV (18%). At the Si and Ge of a channel, its barriers counted from H₂ in the gas were on average 0.33 eV too low (21%), and its energies to free an H atom 0.48 eV too high (18%). Some of the measured barriers count from H₂ dissolved in the oxide, which could move that first error by 0.1 eV (6%) either way. Those are all in Si, SiGe, SiC or SiO₂, and no other material's, passivant's or step's energy was checked."], "members": [{"member": "at a depth of 1.2 Å (O222, which was bonded to three Hf)", "note": "In HSE06 and r²SCAN the program warned that an end may lie above its minimum, which would make the barrier from it too low. In HSE06 and r²SCAN an atom over 5 Å away moves by over 0.4 Å between the ends, so the energies may include a change in the stack itself. In r²SCAN the path dips at least 0.07 eV under its start on that side of the top, so the barrier from that dip is higher. In r²SCAN another route's start, with the reactants placed otherwise, lies 0.07 eV under this one's, so the barrier from there is that much higher. The two paths differ in whether Hf33–O195 changes, so some of the functionals' spread may come from that.", "HSE06": 0.74, "HISS": 0.88, "r²SCAN": 0.63}, {"member": "at a depth of 2.0 Å (O114, which was bonded to four Hf)", "note": "In HSE06 and r²SCAN an atom over 5 Å away moves by over 0.4 Å between the ends, so the energies may include a change in the stack itself. The two paths differ in whether Hf40–H227 changes, so some of the functionals' spread may come from that.", "HSE06": 1.02, "HISS": 1.12, "r²SCAN": 0.91}, {"member": "at a depth of 2.7 Å (O80, which was bonded to three Hf)", "HSE06": 1.26, "HISS": 1.42, "r²SCAN": 1.14}, {"member": "at a depth of 5.5 Å (O189, which was bonded to three Hf)", "note": "In r²SCAN another route's end, with the products placed otherwise, lies 0.08 eV under this one's, so the barrier from there is that much higher. The two paths differ in whether Hf37–H226 changes, so some of the functionals' spread may come from that.", "HSE06": 1.05, "HISS": 1.17, "r²SCAN": 0.94}], "agreement": {"margin": 0.05, "all methods": {"on_each_member's_sign": {"agree": 4, "disagree": 0}, "on_each_pair's_order": {"agree": 5, "disagree": 0, "too_close_to_tell": 1}}, "HISS against HSE06": {"on_each_member's_sign": {"agree": 4, "disagree": 0}, "on_each_pair's_order": {"agree": 5, "disagree": 0, "too_close_to_tell": 1}, "mean_difference": 0.13, "mean_absolute_difference_as_percent_of_the_mean_size": 12.8, "mean_absolute_difference_in_changes_between_members_as_percent_of_their_mean_size": 12.6}, "r²SCAN against HSE06": {"on_each_member's_sign": {"agree": 4, "disagree": 0}, "on_each_pair's_order": {"agree": 5, "disagree": 0, "too_close_to_tell": 1}, "mean_difference": -0.113, "mean_absolute_difference_as_percent_of_the_mean_size": 11.1, "mean_absolute_difference_in_changes_between_members_as_percent_of_their_mean_size": 1.9}}}, {"quantity": "the reverse barrier, in eV", "methods_and_checks": ["Plane-wave PAW DFT, with waves that fade out about a cutoff of 510 eV and end at 561, the one k-point (¼, ¼, ¼) and 0.01 eV of Gaussian smearing. A learned potential proposed each route, and r²SCAN and HSE06 each relaxed its ends and its elastic band, unless a member's note says otherwise. The other hybrids are single points on HSE06's path, and the other functionals on r²SCAN's. Each member has its own lowest route, so the partner atoms can differ, as well as what the series changes. A route has a start and an end. Each is this route's own local minimum, with the reactants or the products side by side, and their lowest form can lie well under it. Against 10 measured activation energies of H₂'s reaction with dangling bonds and of the H's loss, with zero-point terms, HSE06 was 0.35 eV off on average (16% of their size). That missed our marks, but beat predicting no change between like cases. The others' mean misses were: HISS 0.36 eV (17%), r²SCAN 0.39 eV (18%). At the Si and Ge of a channel, its barriers counted from H₂ in the gas were on average 0.33 eV too low (21%), and its energies to free an H atom 0.48 eV too high (18%). Some of the measured barriers count from H₂ dissolved in the oxide, which could move that first error by 0.1 eV (6%) either way. Those are all in Si, SiGe, SiC or SiO₂, and no other material's, passivant's or step's energy was checked."], "members": [{"member": "at a depth of 1.2 Å (O222, which was bonded to three Hf)", "note": "In HSE06 and r²SCAN the program warned that an end may lie above its minimum, which would make the barrier from it too low. In HSE06 and r²SCAN an atom over 5 Å away moves by over 0.4 Å between the ends, so the energies may include a change in the stack itself. In r²SCAN the path dips at least 0.07 eV under its start on that side of the top, so the barrier from that dip is higher. In r²SCAN another route's start, with the reactants placed otherwise, lies 0.07 eV under this one's, so the barrier from there is that much higher. The two paths differ in whether Hf33–O195 changes, so some of the functionals' spread may come from that.", "HSE06": 0.89, "HISS": 0.93, "r²SCAN": 0.84}, {"member": "at a depth of 2.0 Å (O114, which was bonded to four Hf)", "note": "In HSE06 and r²SCAN an atom over 5 Å away moves by over 0.4 Å between the ends, so the energies may include a change in the stack itself. The two paths differ in whether Hf40–H227 changes, so some of the functionals' spread may come from that.", "HSE06": 0.13, "HISS": 0.16, "r²SCAN": 0.13}, {"member": "at a depth of 2.7 Å (O80, which was bonded to three Hf)", "HSE06": 0.24, "HISS": 0.28, "r²SCAN": 0.24}, {"member": "at a depth of 5.5 Å (O189, which was bonded to three Hf)", "note": "In r²SCAN another route's end, with the products placed otherwise, lies 0.08 eV under this one's, so the barrier from there is that much higher. The two paths differ in whether Hf37–H226 changes, so some of the functionals' spread may come from that.", "HSE06": 0.32, "HISS": 0.37, "r²SCAN": 0.3}], "agreement": {"margin": 0.05, "all methods": {"on_each_member's_sign": {"agree": 4, "disagree": 0}, "on_each_pair's_order": {"agree": 6, "disagree": 0}}, "HISS against HSE06": {"on_each_member's_sign": {"agree": 4, "disagree": 0}, "on_each_pair's_order": {"agree": 6, "disagree": 0}, "mean_difference": 0.04, "mean_absolute_difference_as_percent_of_the_mean_size": 10.1, "mean_absolute_difference_in_changes_between_members_as_percent_of_their_mean_size": 2.5}, "r²SCAN against HSE06": {"on_each_member's_sign": {"agree": 4, "disagree": 0}, "on_each_pair's_order": {"agree": 6, "disagree": 0}, "mean_difference": -0.0175, "mean_absolute_difference_as_percent_of_the_mean_size": 4.4, "mean_absolute_difference_in_changes_between_members_as_percent_of_their_mean_size": 7.2}}}, {"quantity": "the reaction energy, in eV", "methods_and_checks": ["Plane-wave PAW DFT, with waves that fade out about a cutoff of 510 eV and end at 561, the one k-point (¼, ¼, ¼) and 0.01 eV of Gaussian smearing. A learned potential proposed each route, and r²SCAN and HSE06 each relaxed its ends and its elastic band, unless a member's note says otherwise. The other hybrids are single points on HSE06's path, and the other functionals on r²SCAN's. Each member has its own lowest route, so the partner atoms can differ, as well as what the series changes. A route has a start and an end. Each is this route's own local minimum, with the reactants or the products side by side, and their lowest form can lie well under it. Against 10 measured activation energies of H₂'s reaction with dangling bonds and of the H's loss, with zero-point terms, HSE06 was 0.35 eV off on average (16% of their size). That missed our marks, but beat predicting no change between like cases. The others' mean misses were: HISS 0.36 eV (17%), r²SCAN 0.39 eV (18%). At the Si and Ge of a channel, its barriers counted from H₂ in the gas were on average 0.33 eV too low (21%), and its energies to free an H atom 0.48 eV too high (18%). Some of the measured barriers count from H₂ dissolved in the oxide, which could move that first error by 0.1 eV (6%) either way. Those are all in Si, SiGe, SiC or SiO₂, and no other material's, passivant's or step's energy was checked."], "members": [{"member": "at a depth of 1.2 Å (O222, which was bonded to three Hf)", "note": "In HSE06 and r²SCAN the program warned that an end may lie above its minimum, which would make the barrier from it too low. In HSE06 and r²SCAN an atom over 5 Å away moves by over 0.4 Å between the ends, so the energies may include a change in the stack itself. In r²SCAN the path dips at least 0.07 eV under its start on that side of the top, so the barrier from that dip is higher. In r²SCAN another route's start, with the reactants placed otherwise, lies 0.07 eV under this one's, so the barrier from there is that much higher. The two paths differ in whether Hf33–O195 changes, so some of the functionals' spread may come from that.", "HSE06": -0.15, "HISS": -0.05, "r²SCAN": -0.21}, {"member": "at a depth of 2.0 Å (O114, which was bonded to four Hf)", "note": "In HSE06 and r²SCAN an atom over 5 Å away moves by over 0.4 Å between the ends, so the energies may include a change in the stack itself. The two paths differ in whether Hf40–H227 changes, so some of the functionals' spread may come from that.", "HSE06": 0.88, "HISS": 0.96, "r²SCAN": 0.78}, {"member": "at a depth of 2.7 Å (O80, which was bonded to three Hf)", "HSE06": 1.02, "HISS": 1.14, "r²SCAN": 0.9}, {"member": "at a depth of 5.5 Å (O189, which was bonded to three Hf)", "note": "In r²SCAN another route's end, with the products placed otherwise, lies 0.08 eV under this one's, so the barrier from there is that much higher. The two paths differ in whether Hf37–H226 changes, so some of the functionals' spread may come from that.", "HSE06": 0.74, "HISS": 0.81, "r²SCAN": 0.64}], "agreement": {"margin": 0.05, "all methods": {"on_each_member's_sign": {"agree": 3, "disagree": 0, "too_close_to_tell": 1}, "on_each_pair's_order": {"agree": 6, "disagree": 0}}, "HISS against HSE06": {"on_each_member's_sign": {"agree": 3, "disagree": 0, "too_close_to_tell": 1}, "on_each_pair's_order": {"agree": 6, "disagree": 0}, "mean_difference": 0.0925, "mean_absolute_difference_as_percent_of_the_mean_size": 13.3, "mean_absolute_difference_in_changes_between_members_as_percent_of_their_mean_size": 4.7}, "r²SCAN against HSE06": {"on_each_member's_sign": {"agree": 4, "disagree": 0}, "on_each_pair's_order": {"agree": 6, "disagree": 0}, "mean_difference": -0.095, "mean_absolute_difference_as_percent_of_the_mean_size": 13.6, "mean_absolute_difference_in_changes_between_members_as_percent_of_their_mean_size": 4.9}}}]}